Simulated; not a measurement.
{"title": "Infrared bands of the groups that end amorphous HfO₂ with 6.7 OH per nm²", "sort": "a face's ending", "surface": "amorphous HfO₂ with 6.7 OH per nm²", "series": [{"series": "faces that are ended with OH", "what_changes": "the surface", "here": "amorphous HfO₂ with 6.7 OH per nm²"}], "method": {"structures": "The slab was cut from a glass that the learned potential PET-MAD-S 1.6 quenched from the melt, and that r²SCAN+rVV10 relaxed to zero stress. Its lower part is held, and carries three split water molecules. That potential placed the water, and annealed the slab, and r²SCAN+rVV10 then chose among several forms. This is one patch of 1.2 nm² of one glass, whose sites differ from each other and from other patches'. r²SCAN+rVV10 in our DFT code relaxed the slab. The periodic cell is 11.05 by 10.82 Å at 92°, with about 10 Å of vacuum along z. For this record each method relaxed all but the 49 held atoms again, in that same cell, by our quasi-Newton optimiser on VASP's forces, to 0.015 eV/Å unless a doubt says otherwise.", "dft": "Plane-wave PAW DFT in VASP 6.6.1, with a cutoff of 520 eV, the Γ point alone, Gaussian smearing of 0.01 eV, a dipole correction, and no spin unless a note says so. A value is r²SCAN+rVV10's unless it names another method.", "vibrations": "Each method's force constants are from central differences of its forces, at ±0.03 Å, or ±0.015 Å for an H on C, N, O, F or another H. Only the atoms whose positions are listed move: the top's ending groups, and usually the atoms that hold them. The others are held in place, and atoms that a translation of the slab relates share their constants.", "bands": "A band gathers nearby modes with one assignment, and gives their summed intensity and their mean wavenumber, weighted by the intensities of r²SCAN+rVV10's modes. Another method's modes, and those with every moving H replaced by D, are matched by overlap, and left out where that is poor. Modes under 300 cm⁻¹ aren't given, nor the slab's own, nor most that are dark because like groups move out of phase. A band's coupling is the kinetic energy that the held neighbours would have as free masses, as a share of its own. It's stated from 4%, where the band is less sure, and the band is left out from 8%, or from 30% for a ligand's own motion. Some that are given still lie among the slab's own phonons, and would mix with them.", "assignments": "Our code makes the assignments, by each bond's share of the potential energy and the bends' kinetic energies. Shares are rough for bends, and for bonds in a ring or a bridge, so a name with a share under half is unsure too. “On” lists a group's bonded neighbours, and a dash says nothing of a bond's order. Symmetric and antisymmetric compare a bridge's bonds to like atoms, and otherwise the like bonds of the atom that is named first. A skeletal bend changes the directions of the named atom's bonds to heavy atoms. Its share is scaled down above 1100 cm⁻¹, where such motion is mostly recoil. A group is called hydrogen-bonded if its H points towards a C, N, O or F within 2.2 Å, and weakly so within 2.6 Å. Those limits are 2.3 and 2.9 Å for a heavier chalcogen or halogen, and 1.8 and 2.05 Å for a hydride. A force constant is the Cartesian one between the bond's two atoms, along the bond, and not a valence one.", "intensities": "An intensity is the usual double-harmonic one, per mole of cells, for only the named directions of the field. The normal one is from the slope of the whole cell's dipole, so it includes the slab's screening, and is that for a field in the vacuum. The in-plane one sums both directions, from PBEsol's Born charges by perturbation theory, with no dipole correction. These are rough on so few k-points, and what their sum misses zero by is taken off the slab's own heavy atoms. ", "anharmonicity": "“With anharmonicity” is an estimate for stretches of H, which takes each bond as a Morse oscillator whose exponent is from DFT's forces at ±0.06 Å, with one exponent for all of a carbon's H. It's rough for hydrogen-bonded groups."}, "known_errors": ["Against 27 measured bands of groups on oxides and nitrides, mostly as powders or films, r²SCAN+rVV10's wavenumbers (with anharmonicity for stretches of H, and otherwise harmonic) are a median 1.5% off, or 27 cm⁻¹, with 11 too high. 25 are within 6%, and the worst is 9% off. Of 24 differences of 20 cm⁻¹ or more between like bands, 19 have the right sign, and their median error is 60%. 2 more measured bands couldn't be matched with a calculated one. 1 hadn't finished, and couldn't turn the verdict. That missed our marks, which were a median of 2.5%, nine in ten within 6%, four signs in five, and differences to 50%.", "Intensities weren't checked on surfaces. In 21 measured bands of 8 small gases, r²SCAN+rVV10's are a median 18% off, and lie between 0.7 and 1.6 times the measured ones, which are themselves unsure by 10 to 20%.", "On 10 structures, letting one more shell of atoms move moved the bands above 1200 cm⁻¹ by a median of under 0.1% (at most 0.9%), and moved or split the lower ones by a median 0.7% (at most 7.4%). The former's intensities of over 10 km/mol changed by a median of under 1% (at most 87%).", "On 10 structures, a cutoff of 800 eV with finer grids (or on a metal a finer k-mesh and semicore shells) moved the bands above 1200 cm⁻¹ by a median 0.4% (at most 0.9%), and moved or split the lower ones by a median 0.2% (at most 2.1%). The former's intensities of over 10 km/mol changed by a median 3% (at most 25%).", "Wavenumbers are unscaled, and are for this one structure at rest, with its periodic images moving in phase. Overtones, Fermi resonances, line widths, temperature, other conformers and sites, and coupling to groups that are held are all left out."], "on_this_surface": {"moving_atoms": "Hf₂H₈O₈", "modes_given": "27 of 54", "bands": [{"assignment": "O–H stretch of OH on two Hf", "at": "O72", "modes": 1, "harmonic_per_cm": {"r²SCAN+rVV10": 3855, "rev-vdW-DF2": 3725, "PBEsol": 3751}, "with_anharmonicity_per_cm": 3668, "harmonic_with_D_per_cm": 2807, "normal_intensity_km_per_mol": {"r²SCAN+rVV10": 43, "rev-vdW-DF2": 41, "PBEsol": 44}, "in_plane_intensity_km_per_mol": {"PBEsol": 7.0}, "bond_Å": {"r²SCAN+rVV10": 0.958, "rev-vdW-DF2": 0.969, "PBEsol": 0.969}, "force_constant_eV_per_Å2": 51.0}, {"assignment": "O–H stretch of OH on Hf", "at": "O103", "modes": 1, "harmonic_per_cm": {"r²SCAN+rVV10": 3842, "rev-vdW-DF2": 3721, "PBEsol": 3746}, "with_anharmonicity_per_cm": 3655, "harmonic_with_D_per_cm": 2797, "normal_intensity_km_per_mol": {"r²SCAN+rVV10": 5.1, "rev-vdW-DF2": 0.2, "PBEsol": 4.6}, "in_plane_intensity_km_per_mol": {"PBEsol": 8.6}, "bond_Å": {"r²SCAN+rVV10": 0.959, "rev-vdW-DF2": 0.969, "PBEsol": 0.969}, "force_constant_eV_per_Å2": 50.8}, {"assignment": "O–H stretch of OH on two Hf", "at": "O82 O94", "modes": 2, "harmonic_per_cm": {"r²SCAN+rVV10": 3813, "rev-vdW-DF2": 3685, "PBEsol": 3698}, "range_per_cm": [3808, 3816], "with_anharmonicity_per_cm": 3626, "harmonic_with_D_per_cm": 2776, "normal_intensity_km_per_mol": {"r²SCAN+rVV10": 63, "rev-vdW-DF2": 55, "PBEsol": 65}, "in_plane_intensity_km_per_mol": {"PBEsol": 54}, "bond_Å": {"r²SCAN+rVV10": 0.961, "rev-vdW-DF2": 0.972, "PBEsol": 0.972}, "force_constant_eV_per_Å2": 49.6}, {"assignment": "O–H stretch of OH on two Hf", "at": "O97", "modes": 1, "harmonic_per_cm": {"r²SCAN+rVV10": 3754, "rev-vdW-DF2": 3627, "PBEsol": 3623}, "with_anharmonicity_per_cm": 3567, "harmonic_with_D_per_cm": 2731, "normal_intensity_km_per_mol": {"r²SCAN+rVV10": 5.3, "rev-vdW-DF2": 4.3, "PBEsol": 2.9}, "in_plane_intensity_km_per_mol": {"PBEsol": 72}, "bond_Å": {"r²SCAN+rVV10": 0.965, "rev-vdW-DF2": 0.976, "PBEsol": 0.977}, "force_constant_eV_per_Å2": 47.7}, {"assignment": "O–H stretch of hydrogen-bonded OH on Hf", "at": "O100", "modes": 1, "harmonic_per_cm": {"r²SCAN+rVV10": 3647, "rev-vdW-DF2": 3516, "PBEsol": 3476}, "with_anharmonicity_per_cm": 3440, "harmonic_with_D_per_cm": 2656, "normal_intensity_km_per_mol": {"r²SCAN+rVV10": 34, "rev-vdW-DF2": 35, "PBEsol": 39}, "in_plane_intensity_km_per_mol": {"PBEsol": 440}, "bond_Å": {"r²SCAN+rVV10": 0.97, "rev-vdW-DF2": 0.981, "PBEsol": 0.984}, "force_constant_eV_per_Å2": 45.8, "hydrogen_bond": "2.19 Å from H to O"}, {"assignment": "O–H stretch of hydrogen-bonded OH on two Hf", "at": "O77", "modes": 1, "harmonic_per_cm": {"r²SCAN+rVV10": 3527, "rev-vdW-DF2": 3332, "PBEsol": 3331}, "with_anharmonicity_per_cm": 3312, "harmonic_with_D_per_cm": 2569, "normal_intensity_km_per_mol": {"r²SCAN+rVV10": 10, "rev-vdW-DF2": 9.4, "PBEsol": 10}, "in_plane_intensity_km_per_mol": {"PBEsol": 1100}, "bond_Å": {"r²SCAN+rVV10": 0.978, "rev-vdW-DF2": 0.993, "PBEsol": 0.994}, "force_constant_eV_per_Å2": 43.0, "hydrogen_bond": "2.17 Å from H to O"}, {"assignment": "O–H stretch of hydrogen-bonded OH on two Hf", "at": "O70", "modes": 1, "harmonic_per_cm": {"r²SCAN+rVV10": 2575, "rev-vdW-DF2": 2505, "PBEsol": 2319}, "harmonic_with_D_per_cm": 1882, "normal_intensity_km_per_mol": {"r²SCAN+rVV10": 260, "rev-vdW-DF2": 230, "PBEsol": 250}, "in_plane_intensity_km_per_mol": {"PBEsol": 1000}, "bond_Å": {"r²SCAN+rVV10": 1.026, "rev-vdW-DF2": 1.036, "PBEsol": 1.052}, "force_constant_eV_per_Å2": 23.5, "hydrogen_bond": "1.45 Å from H to O"}, {"assignment": "bend of OH on two Hf", "at": "O70", "modes": 1, "harmonic_per_cm": {"r²SCAN+rVV10": 1318, "rev-vdW-DF2": 1281, "PBEsol": 1293}, "harmonic_with_D_per_cm": 955, "normal_intensity_km_per_mol": {"r²SCAN+rVV10": 3.2, "rev-vdW-DF2": 3.2, "PBEsol": 2.3}, "in_plane_intensity_km_per_mol": {"PBEsol": 190}}, {"assignment": "bend of OH on two Hf", "at": "O70 O77", "modes": 2, "harmonic_per_cm": {"r²SCAN+rVV10": 935, "rev-vdW-DF2": 938, "PBEsol": 950}, "range_per_cm": [926, 956], "by_field_per_cm": {"normal": 927, "in_plane": 935}, "harmonic_with_D_per_cm": 690, "normal_intensity_km_per_mol": {"r²SCAN+rVV10": 15, "rev-vdW-DF2": 13, "PBEsol": 13}, "in_plane_intensity_km_per_mol": {"PBEsol": 330}}, {"assignment": "bend of OH on Hf", "at": "O100", "share_percent": 58, "mixed_with": "bend of OH on two Hf (40%)", "modes": 1, "harmonic_per_cm": {"r²SCAN+rVV10": 821, "rev-vdW-DF2": 818, "PBEsol": 832}, "normal_intensity_km_per_mol": {"r²SCAN+rVV10": 33, "rev-vdW-DF2": 8.3, "PBEsol": 9.7}, "in_plane_intensity_km_per_mol": {"PBEsol": 67}}, {"assignment": "bend of OH on two Hf", "at": "O72 O82 O94 O97", "modes": 3, "harmonic_per_cm": {"r²SCAN+rVV10": 801, "rev-vdW-DF2": 777, "PBEsol": 777}, "range_per_cm": [783, 825], "by_field_per_cm": {"normal": 796, "in_plane": 801}, "harmonic_with_D_per_cm": 604, "normal_intensity_km_per_mol": {"r²SCAN+rVV10": 24, "rev-vdW-DF2": 48, "PBEsol": 42}, "in_plane_intensity_km_per_mol": {"PBEsol": 250}}, {"assignment": "bend of OH on two Hf", "at": "O72 O77 O94", "modes": 2, "harmonic_per_cm": {"r²SCAN+rVV10": 736, "rev-vdW-DF2": 729, "PBEsol": 716}, "range_per_cm": [719, 739], "by_field_per_cm": {"normal": 723, "in_plane": 737}, "harmonic_with_D_per_cm": 567, "normal_intensity_km_per_mol": {"r²SCAN+rVV10": 45, "rev-vdW-DF2": 26, "PBEsol": 53}, "in_plane_intensity_km_per_mol": {"PBEsol": 300}}, {"assignment": "torsion of OH on Hf", "at": "O100", "share_percent": 63, "mixed_with": "bend of OH on two Hf (28%)", "modes": 1, "harmonic_per_cm": {"r²SCAN+rVV10": 675, "rev-vdW-DF2": 667, "PBEsol": 701}, "normal_intensity_km_per_mol": {"r²SCAN+rVV10": 56, "rev-vdW-DF2": 47, "PBEsol": 11}, "in_plane_intensity_km_per_mol": {"PBEsol": 160}}, {"assignment": "bend of OH on two Hf", "at": "O97", "modes": 1, "harmonic_per_cm": {"r²SCAN+rVV10": 661, "rev-vdW-DF2": 646, "PBEsol": 650}, "harmonic_with_D_per_cm": 510, "normal_intensity_km_per_mol": {"r²SCAN+rVV10": 30, "rev-vdW-DF2": 43, "PBEsol": 62}, "in_plane_intensity_km_per_mol": {"PBEsol": 84}}, {"assignment": "antisymmetric Hf–O stretch of OH on two Hf", "at": "O70", "share_percent": 69, "coupling_percent": 5, "modes": 1, "harmonic_per_cm": {"r²SCAN+rVV10": 634, "rev-vdW-DF2": 614, "PBEsol": 623}, "normal_intensity_km_per_mol": {"r²SCAN+rVV10": 8.1, "rev-vdW-DF2": 7.6, "PBEsol": 4.7}, "in_plane_intensity_km_per_mol": {"PBEsol": 640}, "bond_Å": {"r²SCAN+rVV10": 2.074, "rev-vdW-DF2": 2.083, "PBEsol": 2.071}, "force_constant_eV_per_Å2": 8.0}, {"assignment": "Hf–O stretch of OH on Hf", "at": "O100 O103", "share_percent": 68, "modes": 2, "harmonic_per_cm": {"r²SCAN+rVV10": 566, "rev-vdW-DF2": 544, "PBEsol": 553}, "range_per_cm": [548, 573], "by_field_per_cm": {"normal": 573, "in_plane": 564}, "normal_intensity_km_per_mol": {"r²SCAN+rVV10": 47, "rev-vdW-DF2": 45, "PBEsol": 41}, "in_plane_intensity_km_per_mol": {"PBEsol": 210}, "bond_Å": {"r²SCAN+rVV10": 2.013, "rev-vdW-DF2": 2.026, "PBEsol": 2.017}, "force_constant_eV_per_Å2": 14.3}, {"assignment": "bend of OH on Hf", "at": "O103", "share_percent": 48, "mixed_with": "bend of OH on two Hf (16%); Hf–O stretch of OH on two Hf (15%)", "modes": 1, "harmonic_per_cm": {"r²SCAN+rVV10": 538, "rev-vdW-DF2": 521, "PBEsol": 525}, "normal_intensity_km_per_mol": {"r²SCAN+rVV10": 9.6, "rev-vdW-DF2": 6.7, "PBEsol": 8.9}, "in_plane_intensity_km_per_mol": {"PBEsol": 84}}, {"assignment": "symmetric Hf–O stretch of OH on two Hf", "at": "O94", "share_percent": 40, "mixed_with": "Hf–O stretch of OH on Hf (36%)", "coupling_percent": 4, "modes": 1, "harmonic_per_cm": {"r²SCAN+rVV10": 522, "rev-vdW-DF2": 502, "PBEsol": 510}, "harmonic_with_D_per_cm": 483, "normal_intensity_km_per_mol": {"r²SCAN+rVV10": 28, "rev-vdW-DF2": 26, "PBEsol": 26}, "in_plane_intensity_km_per_mol": {"PBEsol": 51}, "bond_Å": {"r²SCAN+rVV10": 2.116, "rev-vdW-DF2": 2.125, "PBEsol": 2.111}, "force_constant_eV_per_Å2": 7.9}, {"assignment": "bend of OH on two Hf", "at": "O82 O94", "share_percent": 45, "mixed_with": "symmetric Hf–O stretch of OH on two Hf (37%)", "coupling_percent": 8, "modes": 2, "harmonic_per_cm": {"r²SCAN+rVV10": 465, "rev-vdW-DF2": 452, "PBEsol": 455}, "range_per_cm": [461, 471], "normal_intensity_km_per_mol": {"r²SCAN+rVV10": 21, "rev-vdW-DF2": 19, "PBEsol": 11}, "in_plane_intensity_km_per_mol": {"PBEsol": 68}}, {"assignment": "torsion of OH on Hf", "at": "O103", "share_percent": 45, "mixed_with": "antisymmetric Hf–O stretch of OH on two Hf (22%)", "coupling_percent": 6, "modes": 1, "harmonic_per_cm": {"r²SCAN+rVV10": 382, "rev-vdW-DF2": 369, "PBEsol": 372}, "normal_intensity_km_per_mol": {"r²SCAN+rVV10": 35, "rev-vdW-DF2": 38, "PBEsol": 37}, "in_plane_intensity_km_per_mol": {"PBEsol": 85}}], "strongest_left_out_for_their_coupling": ["antisymmetric Hf–O stretch of OH on two Hf", "symmetric Hf–O stretch of OH on two Hf", "Hf–O stretch of OH on two Hf", "skeletal bend at Hf on six O"], "agreement": "rev-vdW-DF2's wavenumbers lie a mean 2.8% below r²SCAN+rVV10's, and it agrees on the order of 48 of 48 pairs of bands 20 to 200 cm⁻¹ apart. PBEsol's wavenumbers lie a mean 2.4% below r²SCAN+rVV10's, and it agrees on the order of 48 of 48 pairs of bands 20 to 200 cm⁻¹ apart.", "positions_Å": "Hf55 4.19 4.67 15.54; O70 5.88 5.32 14.59; Hf71 7.42 6.70 14.12; O72 5.05 2.80 16.35; O77 6.25 10.70 15.45; O82 3.42 -0.14 15.45; O94 2.97 6.45 15.91; H95 3.18 6.91 16.73; H96 2.81 -0.08 16.20; O97 2.36 3.59 15.99; H98 1.68 4.17 16.37; H99 5.43 2.81 17.23; O100 6.64 7.65 15.70; H101 6.05 7.15 16.28; H102 5.80 4.87 13.67; O103 4.91 5.53 17.23; H104 5.66 5.20 17.73; H105 6.15 9.77 15.74"}, "run_times": ["r²SCAN+rVV10 relaxation in VASP, after a rough warm-up in PBEsol (105 atoms): 8,209 s on 32 vCPUs (AMD EPYC).", "r²SCAN+rVV10 force constants and dipole derivatives by finite differences in VASP, after a rough warm-up in PBEsol, 5 runs (105 atoms): 3,509 to 8,498 s each on 32 vCPUs (AMD EPYC).", "rev-vdW-DF2 relaxation in VASP, after a rough warm-up in PBEsol (105 atoms): 5,193 s on 16 vCPUs (AMD EPYC).", "rev-vdW-DF2 force constants and dipole derivatives by finite differences in VASP, after a rough warm-up in PBEsol, 3 runs (105 atoms): 3,301 to 10,242 s each on 16 vCPUs (AMD EPYC).", "PBEsol relaxation in VASP, after a rough warm-up in PBEsol (105 atoms): 2,901 s on 16 vCPUs (AMD EPYC).", "PBEsol force constants and dipole derivatives by finite differences in VASP, after a rough warm-up in PBEsol, 3 runs (105 atoms): 2,042 to 6,367 s each on 16 vCPUs (AMD EPYC).", "PBEsol Born charges by perturbation theory in VASP, after a rough warm-up in PBEsol (105 atoms): 6,818 s on 16 vCPUs (AMD EPYC)."]}